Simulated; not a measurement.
{"step": "Cu(hfac)2* → Cu(CF3C(O)CC(CF3)O)(hfac)* + H*", "abbreviations": {"hfac": "hexafluoroacetylacetonate, C5HO2F6"}, "face": "θ-CuAl₂(101)", "about": "Part of a network of reactions for the thermal atomic layer deposition of CuAl2 on itself. The slab was cut from the crystal at rev-vdW-DF2's lattice (a = 6.044, c = 4.870 Å), and is 6.3 Å thick, with its lowest 42% of atoms held and Al and Cu outermost. In rev-vdW-DF2 its surface energy is 20% above that of the lowest face that was tried, (001), at chemical potentials midway between those of the film's equilibria with its two neighbouring solids. In rev-vdW-DF2's tests of this slab with Cl, CO and an adatom, a finer k-mesh than the energies' moved an energy of adsorption by up to 0.03 eV (2.5%), a wider cell (where the site was the same) by 0.01 eV (1.1%), and more held layers by 0.11 eV (10.4%), where the percentages are of those energies' mean size. By rev-vdW-DF2's static energies this ending would take up more Al even at the film's Al-poor limit, so a lone fragment here binds to a face that would probably be partly covered. The film is taken to be this form of the crystal, though it may grow in another, or be amorphous.", "method": "Plane-wave PAW DFT in our DFT code. rev-vdW-DF2 made the structures and vibrations, from starts that learned potentials proposed, and r²SCAN+rVV10, optB88-vdW and RPBE are single points on those structures. optB88-vdW is close kin to rev-vdW-DF2, so their agreement shows little, and RPBE has no dispersion, so it binds large fragments too weakly. A star marks what is adsorbed. Each fragment is alone in its cell on a clean face, where a film that grows is crowded and rough. Energies are electronic, with no zero-point energy unless they say so. The slab is Al64Cu32, with its lowest 40 atoms held, in a cell of 1.88 nm² by 25 Å, with a dipole correction. Its k-mesh is 2×2 shifted for structures and 2×2 shifted for energies, which are extrapolated from a Gaussian smearing of 0.2 eV. Each energy had a search for lower electronic states. rev-vdW-DF2's also tested for a magnet, and the other methods have spin only where it found one. Wavenumbers are with the slab held still, so by the reduced mass the stretch of a bond to one of its atoms is too low, by up to about half where that atom is much the lighter. Reactants and products are each at their lowest found, and apart, from runs that aren't among those timed here. For a metal complex that any cycle doses, a whole silane, H2, O2, O3 and N2O, that is only among the forms in which it lands from the gas. Free molecules and solids were relaxed in rev-vdW-DF2 too, in cells and meshes of their own, and each method has one cutoff for them and the slab. Atoms count as bonded within 1.22 times the sum of their covalent radii plus 0.1 Å, and hollows of different stacking aren't told apart.", "search": "The learned potential PET-MAD began 36 scans and 80 guesses with the bonds half made, and refined the lowest, which it also tried at 24 other places. Another learned potential climbed from 32 copies of the lowest tops. A second search began from a low pose of Cu(hfac)2* that DFT had relaxed, and DFT also tried pulling that apart. DFT tried 3 of the lowest paths, and a lower one may exist. Moves between sites and conformers are taken to be faster than the step. One calculator jumped between all these structures, which is the likely cause of any warning on its trajectory's energy.", "known_errors": ["Against 15 barriers of small molecules on Ru, Rh, Ir and NiAl, derived from measurements (three are those of functionals that match molecular beams, one of them RPBE), the mean absolute error was 0.41 eV (46% of the mean size) in rev-vdW-DF2, 0.50 (55%) in r²SCAN+rVV10, 0.35 (39%) in optB88-vdW and 0.16 (18%) in RPBE. On average rev-vdW-DF2 put the 7 from the gas 0.56 eV (77%) too low, the 5 splittings on the surface 0.29 eV (31%) too low and the 3 recombinations 0.28 eV (22%) too high. In rev-vdW-DF2, 29 differences between them of over 0.2 eV (0.87 on average) were 58% off, and 86% had the right sign. So rev-vdW-DF2 missed our pass mark (0.2 eV and 25%, with differences under 50% off and 85% right in sign). RPBE met it. Trends between faces are barely tested. No measured case had a halogen, a precursor or a large ligand, or was on Mo or a silicide.", "In all 26 whole reactions that were checked against tabulated enthalpies (of metal halides, carbonyls and RuO₄), all four methods put the way from the gaseous precursor to the film too far uphill, by a mean 1.6 to 1.9 eV a molecule (47% to 57% of the mean size). Their spread doesn't show this error, and how it's shared among the steps is unknown.", "A random 162 steps were searched again on PET-MAD alone, about three times as hard and from another seed. In rev-vdW-DF2 its top was over 0.1 eV lower (about 14% of a typical barrier) in 24, and that much higher in 11. Only 10 of the lower ones were converged saddles that lead to the products, and those were at most 0.5 eV lower.", "As a test of the program alone, VASP made r²SCAN+rVV10 single points on the same structures for 1099 steps of smaller fragments without spin. Its barriers differed from our DFT code's by a mean 0.004 eV (0.6% of their mean size), and by at most 0.03."], "outcome": "The top is a saddle that was converged on DFT's forces, with a negative curvature along its mode. DFT relaxations from its two sides gave the structures before and after it. Those could stop at 0.05 eV/Å, so either may be a shelf and no true minimum.", "top_above_the_reactants_eV": {"rev-vdW-DF2": 1.5, "r²SCAN+rVV10": 1.72, "optB88-vdW": 1.54, "RPBE": 1.63, "range": "0.22 eV, 14% of their mean size (0.22 eV without RPBE)"}, "top_above_the_free_molecule_eV": {"rev-vdW-DF2": -2.34, "r²SCAN+rVV10": -2.36, "optB88-vdW": -2.66, "RPBE": 0.03, "range": "2.69 eV, 146% of their mean size (0.32 eV without RPBE)", "signs": "too near zero to tell"}, "reaction_energy_eV": {"rev-vdW-DF2": 0.58, "r²SCAN+rVV10": 0.65, "optB88-vdW": 0.53, "RPBE": 0.51, "range": "0.14 eV, 25% of their mean size (0.12 eV without RPBE)", "signs": "agree"}, "rates": {"about": "By transition-state theory, at kT/h over the highest in free energy of the top and the two sides, with no tunnelling, diffusion or count of equivalent paths. Where two fragments meet, a constant is per site, and is to be multiplied by both coverages. The adsorbate's atoms vibrate harmonically on a rigid slab, with imaginary modes and those under 50 cm⁻¹ raised to that, which understates the entropy of what is loosely bound.", "°C": [200, 300, 400], "forward": {"rev-vdW-DF2_zero_point_change_to_the_top_eV": -0.21, "rev-vdW-DF2_prefactor_over_the_top_at_300_°C_per_s": "1.9e+12", "log10_rate_constant_per_s": {"rev-vdW-DF2": [-1.5, 0.9, 2.7], "r²SCAN+rVV10": [-3.8, -1.0, 1.1], "optB88-vdW": [-1.9, 0.6, 2.4], "RPBE": [-2.9, -0.2, 1.8], "range": [2.3, 1.9, 1.6], "range_without_RPBE": [2.3, 1.9, 1.6]}}, "backward": {"rev-vdW-DF2_zero_point_change_to_the_top_eV": -0.08, "rev-vdW-DF2_prefactor_over_the_top_at_300_°C_per_s": "6.5e+12", "log10_rate_constant_per_s": {"rev-vdW-DF2": [3.7, 5.4, 6.5], "r²SCAN+rVV10": [2.2, 4.1, 5.4], "optB88-vdW": [2.8, 4.6, 5.9], "RPBE": [1.7, 3.7, 5.1], "range": [2.0, 1.7, 1.4], "range_without_RPBE": [1.5, 1.3, 1.1]}}, "from_the_gas": {"about": "Of an ideal gas that is trapped at every collision, and then either leaves or takes this step, on 15 sites a nm².", "collisions_per_site_and_s_at_10_Pa": [3700.0, 3400.0, 3100.0], "log10_chance_per_collision": {"rev-vdW-DF2": [0.0, 0.0, 0.0], "r²SCAN+rVV10": [0.0, 0.0, 0.0], "optB88-vdW": [0.0, 0.0, 0.0], "RPBE": [-4.3, -4.5, -4.6], "range": [4.3, 4.5, 4.6], "range_without_RPBE": [0.0, 0.0, 0.0]}}}, "in_rev-vdW-DF2": {"apart": {"Cu(hfac)2*": "Cu to 4 Al and 1 Cu; O to 1 Al (×2); O to 1 Al and 1 Cu", "Cu(CF3C(O)CC(CF3)O)(hfac)*": "Cu to 2 Al and 1 Cu; O to 1 Al (×3); C to 1 Al", "H*": "H to 1 Al and 1 Cu"}, "along_the_path": {"before": {"eV_against_the_top_on_the_structures_mesh": -0.73, "parting_C4–H5_Å": 1.1, "bonded": "Cu to 2 Al and 1 Cu; O to 1 Al (×2); O to 1 Al and 1 Cu"}, "top": {"eV_against_the_top_on_the_structures_mesh": 0.0, "parting_C4–H5_Å": 1.59, "bonded": "Cu to 2 Al and 1 Cu; O to 1 Al (×2); C to 1 Al; O to 1 Al and 1 Cu"}, "after": {"eV_against_the_top_on_the_structures_mesh": -0.97, "parting_C4–H5_Å": 3.44, "bonded": "Cu to 2 Al and 1 Cu; O to 1 Al (×2); C to 1 Al; H to 1 Al and 1 Cu; O to 1 Al and 1 Cu"}}, "at_the_top": {"bonds_to_the_slab_Å": {"Cu1–Cu(s)": [2.43], "Cu1–Al(s)": [2.47, 2.5], "O2–Al(s)": [1.84], "C4–Al(s)": [2.12], "O16–Al(s)": [1.87], "O16–Cu(s)": [2.2], "O21–Al(s)": [1.94]}, "own_bonds_Å": {"O2–C3": 1.3, "C3–C4": 1.39, "C4–C6": 1.45, "Cu1–O7": 2.07, "C6–O7": 1.25, "C6–C8": 1.54, "C8–F9": 1.34, "C8–F10": 1.36, "C8–F11": 1.35, "C3–C12": 1.52, "C12–F13": 1.35, "C12–F14": 1.36, "C12–F15": 1.35, "O16–C17": 1.33, "C17–C18": 1.39, "C18–C20": 1.39, "Cu1–O21": 2.21, "C20–O21": 1.33, "C20–C22": 1.51, "C22–F23": 1.37, "C22–F24": 1.36, "C22–F25": 1.35, "C17–C26": 1.51, "C26–F27": 1.36, "C26–F28": 1.35, "C26–F29": 1.37}, "bader_charge_e": -3.19, "bader_charges_e": {"Cu1": -0.0, "O2": -1.32, "C3": 0.72, "C4": -0.55, "C6": 0.89, "O7": -1.08, "C8": 1.76, "F9": -0.62, "F10": -0.63, "F11": -0.63, "C12": 1.75, "F13": -0.62, "F14": -0.62, "F15": -0.62, "O16": -1.31, "C17": 0.62, "C18": 0.02, "C20": 0.62, "O21": -1.27, "C22": 1.73, "F23": -0.62, "F24": -0.61, "F25": -0.62, "C26": 1.72, "F27": -0.63, "F28": -0.62, "F29": -0.65}, "work_function_eV": {"clean": 4.58, "with_it": 4.97}, "d_band_centre_of_the_bonded_atoms_when_clean_eV": -3.3, "moment_of_the_cell_μB": 0.71, "largest_move_of_a_slab_atom_Å": 1.07, "wavenumbers_cm-1": "1171i 19 25 27 28 40 43 46 54 60 65 75 79 88 90 99 106 120 132 138 151 158 163 169 182 189 233 244 257 264 269 280 315 322 363 371 383 432 462 467 470 489 490 495 501 504 555 560 574 594 605 616 645 660 661 689 711 715 729 773 785 805 833 868 884 1012 1025 1037 1047 1060 1073 1077 1102 1118 1122 1136 1157 1200 1236 1250 1307 1319 1413 1476 1508 1517 3149", "structure_Å": "Cu1 0.00 0.00 1.31; O2 3.36 -3.29 1.26; C3 3.14 -2.33 2.10; C4 3.08 -0.99 1.73; H5 4.46 -0.86 0.96; C6 2.63 0.03 2.65; O7 1.44 0.40 2.74; C8 3.65 0.87 3.46; F9 3.19 1.14 4.70; F10 3.87 2.05 2.83; F11 4.84 0.24 3.57; C12 2.94 -2.84 3.52; F13 3.96 -3.64 3.89; F14 1.80 -3.58 3.60; F15 2.84 -1.85 4.43; O16 -3.38 -3.44 1.22; C17 -3.64 -3.40 2.52; C18 -3.06 -2.50 3.40; H19 -3.39 -2.51 4.44; C20 -2.05 -1.62 3.04; O21 -1.53 -1.51 1.82; C22 -1.45 -0.70 4.08; F23 -1.31 0.56 3.57; F24 -0.22 -1.12 4.47; F25 -2.22 -0.61 5.18; C26 -4.61 -4.44 3.01; F27 -4.09 -5.70 2.92; F28 -4.97 -4.24 4.29; F29 -5.76 -4.45 2.26; Al(s) -1.35 0.28 -0.74; Cu(s) 0.76 1.61 -0.34; Al(s) 2.01 -0.57 -0.06; Al(s) 3.75 -3.15 -0.53; Cu(s) -3.49 -5.03 -0.31; Al(s) -2.55 -2.06 0.26"}}, "notes": ["Whatever has over nine atoms other than H is in a wider cell than the rest. Each energy is taken against its own cell's clean slab.", "The top's structure and vibrations were found without spin. Its single point has spin, which lowers it by 0.03 eV in rev-vdW-DF2."], "doubts": ["Some of these results are doubtful; see the notes after them."], "notes_on_the_results": {"doubts": ["Cu(CF3C(O)CC(CF3)O)(hfac)* moves an atom of the slab by 0.88 Å, so it doesn't simply lie on the face as that was cut.", "The top moves an atom of the slab by 1.07 Å, so it doesn't simply lie on the face as that was cut.", "On PET-MAD the molecule broke as it landed in 22 of 112 tries, so it probably also has a faster way to split than this one."]}, "run_times": ["a search for a fragment's poses with the learned potential PET-MAD (125 atoms): 2,311 s on 16 vCPUs (AMD EPYC).", "a search for a step's saddles with the learned potential PET-MAD, 2 runs (125 atoms): 3,165 to 5,526 s each on 16 vCPUs (AMD EPYC).", "rev-vdW-DF2 search for a saddle and its ends in our DFT code, with the learned potential PET-MAD choosing the steps, 5 runs (125 atoms): 1,410 to 7,800 s each on 16 vCPUs (AMD EPYC, Intel Xeon).", "rev-vdW-DF2 relaxation of a slab in our DFT code (96 atoms): 142 s on 16 vCPUs (Intel Xeon).", "rev-vdW-DF2 single point on a slab in our DFT code, with a search for lower electronic states, 3 runs (96 to 125 atoms): 40 to 457 s each on 16 vCPUs (AMD EPYC, Intel Xeon).", "r²SCAN+rVV10 single point on a slab in our DFT code, with a search for lower electronic states, 2 runs (96 to 125 atoms): 136 to 579 s each on 16 vCPUs (Intel Xeon).", "optB88-vdW single point on a slab in our DFT code, with a search for lower electronic states, 2 runs (96 to 125 atoms): 31 to 598 s each on 16 vCPUs (AMD EPYC, Intel Xeon).", "RPBE single point on a slab in our DFT code, with a search for lower electronic states, 2 runs (96 to 125 atoms): 27 to 145 s each on 16 vCPUs (AMD EPYC).", "searches for saddles and their ends with a learned potential, and not DFT (125 atoms): 65 s on one shared H100.", "rev-vdW-DF2 relaxation of a held top in our DFT code, with the learned potential PET-MAD choosing the steps (125 atoms): 174 s on 16 vCPUs (AMD EPYC).", "rev-vdW-DF2 force constants of an adsorbate by finite differences in our DFT code, 5 runs (125 atoms): 873 to 1,233 s each on 16 vCPUs (AMD EPYC, Intel Xeon)."]}